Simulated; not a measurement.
{"formula": "YZnCl5", "space_group": "C2/c", "property": "band gap", "method": {"name": "HSE06, without phonons or spin–orbit coupling, but for the values that name the coupling", "program": "dft"}, "caution": "The crystal's structure or ground state is in some doubt; see the notes after the results.", "structure": {"cell": {"a": 6.903, "b": 12.123, "c": 9.58, "beta": 112.53}, "sites": [["Y", "4a", 0, 0, 0], ["Zn", "4e", 0, 0.2741, 0.25], ["Cl", "4e", 0, 0.9095, 0.25], ["Cl", "8f", 0.2057, 0.1695, 0.1644], ["Cl", "8f", 0.146, 0.3931, 0.4491]], "relaxed_in": "r²SCAN+rVV10", "starting_structure": "a calculated one from the Alexandria database"}, "values": {"band_gap_eV": 5.68, "gap_type": "direct", "valence_top_at": "Γ", "conduction_bottom_at": "Γ", "least_direct_gap_eV": 5.68, "band_gap_with_spin_orbit_eV": 5.65}, "ground_state": {"method": "r²SCAN+rVV10", "program": "dft", "energy_above_hull_meV_per_atom": 38, "band_gap_eV": 4.72, "magnetic_order": "none"}, "notes_on_the_results": {"notes": ["The gap with spin–orbit coupling is HSE06's, less the 0.03 eV that the coupling takes from the gap in r²SCAN on this structure.", "The remaining notes are on the crystal's structure and ground state.", "The crystal's relaxation moved far from the starting structure."], "on_the_method": {"known_error": "In our tests on ten ionic halides to which it gave 4 to 6 eV, HSE06 was 1.1 to 2.6 eV narrower than the measured band gap."}}, "run_times": {"this_property": ["HSE06 single point with band energies (14 atoms, 18 k-points, bands at 6 k-points): 23 s on 16 vCPUs (Intel Xeon).", "r²SCAN single point (14 atoms, 24 k-points): 10 s on 4 vCPUs (Intel Xeon).", "r²SCAN single point (14 atoms, 120 k-points): 6 s on 16 vCPUs (Intel Xeon).", "r²SCAN single point with band energies (14 atoms, 24 k-points, bands at 76 k-points): 15 s on 16 vCPUs (Intel Xeon).", "r²SCAN single point with band energies (14 atoms, 24 k-points, bands at 5 k-points): 10 s on 4 vCPUs (Intel Xeon).", "r²SCAN+SOC single point with band energies (14 atoms, 24 k-points, with a search for the band edges over many further k-points): 27 s on 16 vCPUs (Intel Xeon).", "Together these used 20 vCPU-minutes.", "Of these, the runs added for a study of the band edges with spin–orbit coupling (methods run: r²SCAN, r²SCAN+SOC) used 14 vCPU-minutes.", "A calculation may also rest on runs that weren't added for it."]}}